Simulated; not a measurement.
{"kind": "a ferroelectric domain wall in a random alloy", "material": "Ga₀.₅₈₃Y₀.₄₁₇N", "phase": "wurtzite (P6₃mc), whose non-polar parent has flat hexagonal layers. That phase is assumed, and needn't be the stable one, nor switch in practice", "condition": "on its own relaxed lattice", "wall": "180° wall on (10-10), the zigzag inversion boundary IDB*", "method": "Plane-wave PAW DFT at 0 K, with no applied field and no zero-point energy, in the DFT code, whose builds are named with the runs below. The main method is r²SCAN+rVV10, on whose forces the structures were relaxed. The periodic cell has 216 sites and two walls, and is 27 Å long. It holds one random arrangement (number 1), with the guests spread evenly over the planes, and its lattice is the single domain's, relaxed in the host's shape. The wall's energy is the mean of four walls, from two cells in which the domains have changed places, so that the alloy's local preference for either domain cancels. One wall was then put at four places, 3.0 Å apart, which climbing elastic bands join, with the wall held flat, so that all the rows of atoms in one plane reverse together. A wall that moves row by row meets lower barriers. The learned potential PET-MAD proposed starts and steps. It relaxed 6 shaken copies of each single domain, 11 of each place of the wall and several starting paths for each band, and DFT tried the lowest. A copy of a single domain in which a row had reversed wasn't counted, though in a rich alloy one can be lower. The values in r²SCAN, PBEsol, LDA and HSE06 are single points on the main method's structures, stretched as each one's lattice of the pure host is, which tend to agree better than separate relaxations would. In a rich alloy the pure host's stretch leaves the other methods under stress. The DFT code's energies are on a shifted 2×2×1 k-mesh, at a cutoff of 540 eV (510 in HSE06). Its search for lower electronic states was on for each of those points, which were closed shells, without spin.", "numerical_checks": "One arrangement in a small cell is only a sample. Along one series of AlScN the wall's energy strayed from a smooth trend by up to about 20%. Barriers hold only for the cell that is named, since in AlN eight lone defects' effects on one changed by 100% of their mean size, on average, in a cell of twice the area.", "series": ["The 180° wall on (10-10), the zigzag inversion boundary IDB*, in GaN alloyed with Y, in arrangement 1, changing the share of its Ga that is replaced", "The 180° wall on (10-10), the zigzag inversion boundary IDB*, in GaN with about 42% of its Ga replaced, in arrangement 1, changing the guests"], "lab_check": "No measured barrier or binding energy was found, nor any directly measured wall energy, so those are unchecked. The main method met five of six marks on walls' structure and gap, which were set beforehand. At GaN's (10-10) wall one domain's Ga layers lie 7.5 pm along c from the other's N layers, against a measured 8 ± 1 (7% less), and the wall expands by 4.7 pm, against 0 ± 4, which is the miss (1.7% of the planes' spacing; Labat et al., doi:10.1021/acsnano.5b03857). That plane is lower than (11-20), as is seen. The gap there is unchanged within 0.4%, where luminescence suggests a fall of 0.55% (arXiv:1607.04036). That met its mark only barely, so small changes of a gap shouldn't be trusted. In GaN with 31% Sc, the steps between facing columns are 2% larger for the metals, and 15% smaller for N, than those imaged in a film that its authors modelled at that share (arXiv:2312.08645).", "doubts": ["Some of these results are doubtful; see the notes after them."], "wall_energy_mJ_per_m2": {"r²SCAN+rVV10": 156, "r²SCAN": 146, "PBEsol": 136, "LDA": 150, "HSE06": 137}, "mean_barrier_of_the_three_steps_in_both_directions_mJ_per_m2": {"r²SCAN+rVV10": 214, "r²SCAN": 213, "PBEsol": 198, "LDA": 213, "HSE06": 214}, "agreement": "The methods agree on the sign of the wall's energy, and span 13% of the largest value. The methods agree on the sign of the mean barrier to one step of the wall, and span 7% of the largest value.", "frame": "The wall lies in the xy plane, with the domain A above it and B below, and a step moves it upwards, so that B grows. From the non-polar parent, A's cations are shifted against its anions towards +x, and B's towards −x, and at a 90° wall both towards +z as well. A row is a line of atoms along x.", "steps": [{"band": 1, "cations_in_the_rows_that_reverse": {"Y": 5, "Ga": 7}, "barrier_upwards_and_downwards_eV": {"r²SCAN+rVV10": [1.686, 2.099], "r²SCAN": [1.713, 2.065], "PBEsol": [1.604, 1.901], "LDA": [1.649, 2.039], "HSE06": [1.738, 2.017]}}, {"band": 2, "cations_in_the_rows_that_reverse": {"Ga": 7, "Y": 5}, "barrier_upwards_and_downwards_eV": {"r²SCAN+rVV10": [1.67, 1.501], "r²SCAN": [1.669, 1.469], "PBEsol": [1.556, 1.342], "LDA": [1.632, 1.433], "HSE06": [1.64, 1.419]}}, {"band": 3, "cations_in_the_rows_that_reverse": {"Ga": 7, "Y": 5}, "barrier_upwards_and_downwards_eV": {"r²SCAN+rVV10": [1.178, 0.658], "r²SCAN": [1.186, 0.691], "PBEsol": [1.091, 0.689], "LDA": [1.163, 0.706], "HSE06": [1.221, 0.772]}}], "in_r²SCAN+rVV10": {"lattice_Å": {"a": 3.461, "c": 5.287}, "shift_between_the_domains_as_a_share_of_the_pure_host's": 0.855, "wall's_area_in_the_cell_Å2": 109.8, "pure_host's_wall_energy_mJ_per_m2": 343, "bonds_and_charges": {"about": "An ion's neighbours are the counter-ions within 1.27 times the mean of its three shortest bonds.", "in_a_single_domain": {"Ga": {"ions_by_number_of_neighbours": {"4": 63}, "shortest_mean_longest_bond_Å": [1.878, 1.988, 2.26], "least_and_most_Bader_charge": [1.52, 1.64]}, "N": {"least_and_most_Bader_charge": [-1.88, -1.63]}, "Y": {"ions_by_number_of_neighbours": {"4": 33, "5": 12}, "shortest_mean_longest_bond_Å": [2.146, 2.271, 2.817], "least_and_most_Bader_charge": [1.95, 2.03]}}, "within_2.9_Å_of_the_walls": {"Ga": {"ions_by_number_of_neighbours": {"4": 28}, "shortest_mean_longest_bond_Å": [1.866, 1.981, 2.262], "least_and_most_Bader_charge": [1.53, 1.65]}, "N": {"least_and_most_Bader_charge": [-1.87, -1.62]}, "Y": {"ions_by_number_of_neighbours": {"4": 13, "5": 7}, "shortest_mean_longest_bond_Å": [2.147, 2.274, 2.807], "least_and_most_Bader_charge": [1.94, 2.04]}}}}, "gap_on_the_k-mesh,_which_misses_Γ,_in_a_single_domain_and_with_the_walls_eV": {"r²SCAN+rVV10": [2.69, 2.68], "HSE06": [3.48, 3.46]}, "structure_in_r²SCAN+rVV10": {"about": "The atoms within 2.9 Å of the plane where the domains were joined, in Å.", "cell": [[10.573, 0.0, 0.0], [0.0, 10.384, 0.0], [-0.202, 1.761, 26.963]], "atoms": ["Y -0.170 6.635 -2.045", "N 2.867 6.920 -1.942", "Ga -0.422 -0.111 -2.015", "N 2.861 -0.421 -2.183", "Ga -0.412 3.532 -1.985", "N 3.196 3.442 -2.254", "Ga 4.967 6.815 -1.980", "N 8.179 6.584 -2.115", "Y 5.115 -0.096 -1.902", "N 8.155 0.108 -1.801", "Ga 5.093 3.535 -2.048", "N 8.208 3.489 -2.011", "Ga 2.245 8.519 -1.080", "N 0.095 8.676 -0.912", "Y 2.281 1.620 -1.469", "N 0.083 1.691 -1.577", "Y 2.670 5.041 -0.825", "N 0.332 4.854 -0.774", "Y 7.918 8.518 -0.878", "N 5.676 8.326 -1.060", "Ga 7.654 1.845 -1.096", "N 5.693 1.964 -1.049", "Ga 7.494 5.062 -1.112", "N 5.402 5.167 -0.999", "Ga 0.347 8.535 1.077", "N 2.432 8.379 0.875", "Y -0.167 1.807 0.745", "N 2.033 1.801 0.684", "Ga 0.378 5.182 1.164", "N 2.305 5.193 1.363", "Y 5.299 8.585 1.102", "N 7.563 8.792 1.335", "Ga 5.705 1.867 0.893", "N 7.886 1.774 0.983", "Ga 5.589 5.030 0.981", "N 7.559 4.919 0.843", "Y 2.599 10.431 1.806", "N -0.182 10.218 2.038", "Y 2.811 3.250 2.136", "N -0.307 3.648 2.118", "Ga 2.972 6.806 2.024", "N -0.251 6.918 1.965", "Ga 8.271 10.442 2.019", "N 4.826 10.723 1.648", "Ga 8.292 3.496 1.976", "N 5.052 3.396 1.832", "Y 8.098 6.740 2.015", "N 5.006 6.569 2.064"]}, "notes_on_the_results": {"doubts": ["As those two cells relaxed, 1 of their 108 rows moved by over a third of a reversal, so the walls aren't all flat."]}, "run_times": ["r²SCAN+rVV10 relaxation of the unit cell, with starts or steps proposed by the learned potential PET-MAD, and its Berry phases (4 atoms): 25 s on 8 vCPUs (AMD EPYC).", "r²SCAN+rVV10 relaxations and elastic bands of a clean wall in the DFT code, with starts or steps proposed by the learned potential PET-MAD (36 atoms): 317 s on 8 vCPUs (AMD EPYC).", "r²SCAN+rVV10 single points, with a search for lower electronic states (36 atoms): 57 s on 8 vCPUs (AMD EPYC).", "r²SCAN+rVV10 relaxations of the alloy's two single domains, in the DFT code, with starts or steps proposed by the learned potential PET-MAD (216 atoms): 817 s on 16 vCPUs (AMD EPYC).", "r²SCAN+rVV10 relaxations of the alloy with the wall at one place, in the DFT code, with starts or steps proposed by the learned potential PET-MAD, 5 runs (216 atoms): 245 to 399 s each on 16 vCPUs (AMD EPYC).", "r²SCAN+rVV10 elastic bands of one step of the wall, in the DFT code, with starts or steps proposed by the learned potential PET-MAD, 3 runs (216 atoms): 2,326 to 8,160 s each on 16 vCPUs (AMD EPYC, Intel Xeon).", "r²SCAN+rVV10 single points, with a search for lower electronic states (216 atoms): 2,695 s on 16 vCPUs (Intel Xeon).", "r²SCAN relaxation of the unit cell, with starts or steps proposed by the learned potential PET-MAD, and its Berry phases (4 atoms): 25 s on 8 vCPUs (AMD EPYC).", "r²SCAN single points, with a search for lower electronic states (216 atoms): 2,181 s on 16 vCPUs (Intel Xeon).", "PBEsol relaxation of the unit cell, with starts or steps proposed by the learned potential PET-MAD, and its Berry phases (4 atoms): 22 s on 8 vCPUs (AMD EPYC).", "PBEsol single points, with a search for lower electronic states (216 atoms): 2,118 s on 16 vCPUs (Intel Xeon).", "LDA relaxation of the unit cell, with starts or steps proposed by the learned potential PET-MAD, and its Berry phases (4 atoms): 28 s on 8 vCPUs (AMD EPYC).", "LDA single points, with a search for lower electronic states (216 atoms): 970 s on 16 vCPUs (Intel Xeon).", "HSE06 relaxation of the unit cell, with starts or steps proposed by the learned potential PET-MAD (4 atoms): 28 s on 8 vCPUs (AMD EPYC).", "HSE06 single points, with a search for lower electronic states (216 atoms): 11,564 s on 32 vCPUs (Intel Xeon)."]}